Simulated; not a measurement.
{"formula": "YCuGa2Al", "space_group": "I-4m2", "property": "plasma frequency and Fermi velocity", "method": {"name": "r²SCAN", "program": "The DFT code and BoltzTraP2 26.3.1", "known_error": "In our tests on 28 metals, its plasma frequencies missed the measured ones by 13% in the median and were mostly too high, most of all in the magnets Fe and FeSn, at 1.7 and 2.6 times the measured."}, "notes": ["BoltzTraP2 interpolated the bands from 210 irreducible k-points. The sums over the Fermi surface are at 300 K, without spin–orbit coupling. The plasma frequency is Drude's, unscreened. All electrons are taken to have one mean free path λ, which isn't calculated. Correlations that make electrons heavier are left out."], "values": {"plasma_frequency_eV": 4.38, "rms_fermi_velocity_1e5_m_per_s": 8.37, "resistivity_times_mean_free_path_1e-16_ohm_m2": 22.7, "lowest_plasma_frequency_eV": 3.25, "highest_plasma_frequency_eV": 4.84, "resistivity_times_mean_free_path_along_best_axis_1e-16_ohm_m2": 19.5, "resistivity_times_mean_free_path_along_worst_axis_1e-16_ohm_m2": 33.2}, "structure": {"cell": {"a": 4.031, "c": 10.81}, "sites": [["Y", "2a", 0, 0, 0], ["Cu", "2c", 0, 0.5, 0.25], ["Ga", "4e", 0, 0, 0.3877], ["Al", "2d", 0, 0.5, 0.75]], "relaxed_in": "r²SCAN", "starting_structure": "a calculated one from the Alexandria database"}, "ground_state": {"method": "r²SCAN", "program": "dft", "energy_above_hull_meV_per_atom": 12, "magnetic_order": "none"}, "notes_on_the_results": {"notes": ["The plasma frequency is 4.84 eV in the ab plane and 3.25 along c, with a root mean square of 4.38. On their own k-mesh, these sums have 0.18 states per eV and atom at the Fermi level.", "The resistivity times λ is 19.5 × 10⁻¹⁶ Ω m² in the ab plane and 33.2 along c, with a harmonic mean of 22.7."]}, "run_times": {"this_property": ["r²SCAN single point with band energies, 3 runs (5 atoms, 512 k-points): from 12 s (bands at 89 k-points) to 23 s (bands at 320 k-points) on 4 vCPUs (AMD EPYC), summing to 53 s.", "BoltzTraP2, band interpolation and Boltzmann transport, 2 runs (5 atoms, 2 bands): 8 s (89 irreducible k-points) and 8 s (210 irreducible k-points) on 4 vCPUs (AMD EPYC).", "Together these used 4.6 vCPU-minutes."]}}